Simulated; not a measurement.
{"title": "HI breaking the last Ge–Si back bond of (*Si)GeI₃, on Si(111), with one H on each top Si atom", "sort": "cleavage of the last back bond", "process": "chemical etching, by neutral molecules or atoms in a vacuum, with no ions, light or solvent", "equation": "(*Si)GeI₃ + HI(g) → *SiH + GeI₄(g)", "notation": "A star marks an atom that is bound to the rest of the solid, a dot a dangling bond, and (g) one molecule or atom in the gas.", "surface": "Si(111), with one H on each top Si atom. In place of one H, a further Ge atom with I, I and I was bound to the surface.", "molecules": ["HI, hydrogen iodide"], "series": [{"series": "A molecule breaks one of a surface atom's bonds (the proton's relay: none; the surface: Si(111), with one H on each top Si atom; the site: 1; the bond: to *Si (a back bond); the atom's end groups: I₃; the atom's bonds to the solid: 1; the added atom: Ge)", "what_changes": "the etchant", "here": "HI"}, {"series": "A molecule breaks one of a surface atom's bonds (the etchant: HX; the proton's relay: none; the surface: Si(111), with one H on each top Si atom; the site: 1; the bond: to *Si (a back bond); the atom's end groups: X₃; the atom's bonds to the solid: 1; the added atom: Ge)", "what_changes": "the halogen X", "here": "I"}], "method": {"slab": "The slab was cut from the bulk crystal, with 3 bilayers and an H-capped back. The lowest bilayer and its H are held. For this record DFT relaxed all but the 27 held atoms of the slab's 75 (GeSi₅₄H₁₇I₃), in a periodic cell of 11.53 by 11.53 Å at 120° (1.15 nm²) that is 30 Å high. The cell's sides and the held atoms' places were set beforehand, with our DFT code, another plane-wave PAW code.", "dft": "Plane-wave PAW DFT in VASP 6.6.1, with a cutoff of 500 eV, a 2×2 mesh of k-points shifted from Γ by 0.5 and 0.5 of a step, Gaussian smearing of 0.01 eV and a dipole correction. Each gas is one molecule in a box, at the same cutoff. The PAW datasets are VASP's Ge_d, H_GW, I and Si, whose projectors are applied in real space on slabs. Structures were converged on r²SCAN+rVV10's own forces, to 0.03 eV/Å unless a doubt says otherwise, by our optimiser, in which a learned potential only chooses the next point. Each energy is then a single point from a fresh start, with its total moment held at a whole number. Where a closed shell on a slab had orbitals that polarise easily, or a narrow gap, a start with opposed moments was tried too, and a triplet if that won, if the gap was narrow or, in r²SCAN+rVV10, if one atom had filled and empty levels close together. A molecule with a small gap was tried at other total moments. Other methods began from r²SCAN+rVV10's moments, and on a slab kept an open shell's total. The lowest state is given, and that search can miss a lower one. The values in HSE06-D3(BJ), rev-vdW-DF2 and RPBE are such single points on r²SCAN+rVV10's structures, and not those methods' own minima or saddles. RPBE has no dispersion term, so can put a state that dispersion binds, as it does a large adsorbed molecule, far too high. Short launches in RPBE start each run, seed its spins, and print the charges of r²SCAN+rVV10's orbitals, which they then hold still. Their energies and forces, of which VASP can warn, aren't used. HSE06's exact exchange is on VASP's coarser grid (PRECFOCK = Fast), which by an estimate puts about 1% of such cases off by 0.02 to 0.05 eV, or over 10% of a small value.", "search": "Paths were searched with the potential PET-MAD (PET-MAD-S 1.6, learned from r²SCAN without spin), with D3(BJ) added. From 1 choice of reacting atoms it relaxed 285 poses with the bonds half made, tried to climb from 3 of them to saddles, and drove the bonds from 30 other starts, and found 10 paths, repeats included. 3 of the lowest paths were then tried in DFT. A path, or another reaction altogether, may exist. Beside those counts, a second search from 23 new starts, with another learned potential, offered DFT one further path. The lowest product was also sought by a second search, from new starts.", "zero_point_terms": "They are harmonic, from the vibrations of 10 atoms at and around the reacting bonds, with all the others held. DFT's are from central differences of 0.03 Å, which soften the turning of an X–H, so that a free H₂'s or HF's reads up to about 200i cm⁻¹. "}, "known_errors": ["Where 17 saddles from the same search were set against experiments, mostly for small molecules on silicon and metals, r²SCAN+rVV10's energy from the gas was off by 0.38 eV on average (70% of their mean size), and too low in 16. Against seven measured activation energies of eliminations from silanes, halodisilanes and germanes in the gas, r²SCAN+rVV10 with zero-point terms was off by 0.18 eV on average (8%), and missed our mark on the changes between like reactions (0.28 eV off, or about 100% of their mean size). On those molecules ωB97M-V (7%) and CCSD(T) (5%) met our marks. The highest step of one atom's removal didn't predict the measured activation energies of eight whole etches of Si and SiO₂, and missed our mark. Three of those, all by halogens or their atoms, had a stage for which no path to a stable product was found, and the other five were off by 0.8 eV on average (about 80%). These checks, and any counts of repeated searches, are from calculations in our DFT code, another code. The quickest 26 of 28 steps that were searched afresh in both codes had the same sort of outcome, though in one a search found only a part of the path. Their r²SCAN+rVV10 barriers and other energies differed by a mean 0.018 eV (under 2%), and by at most 0.05 eV but for two reaction energies (0.13 and 0.28 eV), whose searches probably found different products. The other 2 weren't compared.", "In a random 44 steps with a whole barrier, a harder search from another seed moved that by a mean 0.04 eV (3%), and lowered no highest saddle by over 0.05 eV, but in two it found only a barrier 0.3 or 0.5 eV (5 or 48%) higher. Of eight with a partial or stray path, it lowered one by 1.05 eV (75% of those barriers' mean). Of 11 with no barrier, it gave a saddle in one. ", "Energies are electronic ones, extrapolated to no smearing, with no zero-point, thermal or entropy terms and no spin–orbit coupling. They hold for this slab and coverage, and the slab's size wasn't varied for this case."], "reacting_bonds": {"mechanism_searched": "The reacting Ge atom gains I, and the Si atom from which it parts gains H.", "where_the_product's_search_began": "directly", "bonds_to_form": ["Ge72–I76", "Si46–H77"], "bonds_to_break": ["I76–H77", "Ge72–Si46"]}, "outcome": "No path for this step was found, so the barrier is unknown. The search ended thus: “The search hadn't ended after 259 DFT calculations.” The product is the lowest that a separate search with the potential found, relaxed by DFT.", "values": [{"quantity": "barrier", "definition": "No path was found.", "eV": null}, {"quantity": "adsorption energy", "definition": "The energy of the adsorbed complex less that of the reactants apart. It's negative where the gas binds, before it reacts. Only places near the reacting sites were searched.", "eV": {"r²SCAN+rVV10": -0.25, "HSE06-D3(BJ)": -0.37, "rev-vdW-DF2": -0.28, "RPBE": 0.07}, "agreement": "The slab's 3 methods with dispersion agree on the sign, and span 0.12 eV, or 48% of r²SCAN+rVV10's value. RPBE, without dispersion, has the opposite sign to r²SCAN+rVV10.", "zero_point_term_to_add_eV": {"r²SCAN+rVV10": 0.02}}, {"quantity": "reaction energy", "definition": "The energy of the products apart less that of the reactants apart. It's negative where the step releases energy.", "eV": {"r²SCAN+rVV10": -0.08, "HSE06-D3(BJ)": 0.33, "rev-vdW-DF2": 0.05, "RPBE": -0.81}, "agreement": "The slab's 3 methods with dispersion disagree on the sign, and span 0.41 eV. RPBE, without dispersion, has the same sign as r²SCAN+rVV10.", "zero_point_term_to_add_eV": {"r²SCAN+rVV10": 0.07}}], "states": {"about": "All of these are r²SCAN+rVV10's, unless a key names another method. An atom's number is its place in the cell, and a bonded neighbour is any atom within about 1.3 times the sum of the covalent radii, which at a saddle can be a mere contact. Energies count from the surface before the step, with any arriving gas far away. Stiff vibrations are the harmonic ones above 1300 cm⁻¹, of the atoms around the reacting bonds alone. A slab's gap and edges are those of the whole thin slab at its k-points, surface states and underside included, so they aren't the material's own. Those points omit Γ, so they can overstate even the slab's gap, and serve only to compare states. Where a molecule has no bound empty level, its LUMO is a state of its box. The dipole is the whole cell's, and is positive where its positive end is on top. Bader's charges are left out where their basins were doubtful, and on a slab with covalent bonds between like atoms, where their signs can mislead. Hirshfeld's are on another scale, and are usually several times smaller. ", "in_order": [{"state": "the surface before the step", "is": "a minimum", "lengths_Å": {"Ge72–Si46": 2.45}, "bonded_neighbours_Å": {"Si46": "Si45 2.36, Si37 2.36, Si43 2.36, Ge72 2.45", "Ge72": "Si46 2.45, I74 2.55, I73 2.55, I75 2.55"}, "hirshfeld_charges_e": {"Si46": 0.02, "Ge72": 0.17}, "gap_eV": {"r²SCAN+rVV10": 1.41, "HSE06-D3(BJ)": 1.84}, "band_edges_from_the_vacuum_eV": {"r²SCAN+rVV10": {"highest_filled": -5.55, "lowest_empty": -4.14}, "HSE06-D3(BJ)": {"highest_filled": -5.79, "lowest_empty": -3.95}}, "dipole_e_Å": -0.32}, {"state": "the arriving gas", "is": "a molecule of HI", "lengths_Å": {"I76–H77": 1.61}, "stiff_vibrations_per_cm": [2345], "bonded_neighbours_Å": {"I76": "H77 1.61", "H77": "I76 1.61"}, "hirshfeld_charges_e": {"I76": -0.04, "H77": 0.04}, "homo_lumo_gap_eV": {"r²SCAN+rVV10": 5.61, "HSE06-D3(BJ)": 6.2}}, {"state": "the adsorbed complex", "is": "a minimum off the path, the lowest that was found with the gas whole, which may lie at another site", "energy_eV": -0.25, "lengths_Å": {"I76–H77": 1.63, "H77–I75": 2.77, "I76–H70": 3.26}, "stiff_vibrations_per_cm": [2180], "bonded_neighbours_Å": {"H70": "Si53 1.49", "I75": "Ge72 2.57", "I76": "H77 1.63", "H77": "I76 1.63"}, "hirshfeld_charges_e": {"H70": -0.07, "I75": -0.01, "I76": -0.03, "H77": 0.01}, "gap_eV": {"r²SCAN+rVV10": 1.4, "HSE06-D3(BJ)": 1.83}, "dipole_e_Å": -0.36}, {"state": "the surface after the step", "is": "a minimum", "lengths_Å": {"Si46–H77": 1.49}, "stiff_vibrations_per_cm": [2148], "bonded_neighbours_Å": {"Si46": "H77 1.49, Si37 2.35, Si45 2.35, Si43 2.35", "H77": "Si46 1.49"}, "hirshfeld_charges_e": {"Si46": 0.06, "H77": -0.07}, "gap_eV": {"r²SCAN+rVV10": 1.43, "HSE06-D3(BJ)": 1.85}, "band_edges_from_the_vacuum_eV": {"r²SCAN+rVV10": {"highest_filled": -5.05, "lowest_empty": -3.62}, "HSE06-D3(BJ)": {"highest_filled": -5.28, "lowest_empty": -3.43}}, "dipole_e_Å": 0.0}, {"state": "the leaving gas", "is": "a molecule of GeI₄", "lengths_Å": {"Ge72–I76": 2.51}, "bonded_neighbours_Å": {"Ge72": "I75 2.51, I76 2.51, I74 2.51, I73 2.51", "I76": "Ge72 2.51"}, "hirshfeld_charges_e": {"Ge72": 0.2, "I76": -0.05}, "homo_lumo_gap_eV": {"r²SCAN+rVV10": 2.72, "HSE06-D3(BJ)": 3.45}}]}, "structures": {"about": "Positions in Å of the reacting groups and the atoms that hold them, with the vacuum along +z. The minima and saddles are r²SCAN+rVV10's. The slab is periodic in its plane, so two bonded atoms may be printed a cell apart.", "the surface before the step": "Si37 5.78 5.55 13.81; Si43 1.91 5.56 13.81; Si45 3.85 2.20 13.81; Si46 3.84 4.44 14.56; Ge72 3.85 4.44 17.01; I73 3.84 6.76 18.06; I74 1.85 3.27 18.07; I75 5.87 3.29 18.06", "the surface after the step": "Si37 5.77 5.55 13.76; Si43 1.92 5.55 13.76; Si45 3.85 2.22 13.77; Si46 3.85 4.44 14.53; H77 3.85 4.44 16.02"}, "run_times": ["relaxations with the learned potential PET-MAD and D3(BJ) (75 atoms): 35 s on 8 vCPUs (AMD EPYC).", "r²SCAN+rVV10 relaxation in VASP, with the learned potential PET-MAD choosing the steps, 2 runs (75 atoms): 587 to 588 s each on 16 vCPUs (AMD EPYC).", "r²SCAN+rVV10 single point in VASP, after a rough start in RPBE, 12 runs (72 to 77 atoms): 262 to 734 s each on 32 vCPUs (AMD EPYC, Intel Xeon).", "search for the step's paths with the learned potential PET-MAD and D3(BJ), 2 runs (77 atoms): 2,072 to 2,344 s each on 16 vCPUs (AMD EPYC).", "starts for a second search with the learned potential PET-MAD and D3(BJ), 2 runs (77 atoms): 100 to 106 s each on 8 vCPUs (AMD EPYC).", "searches for saddles and their ends with a learned potential, and not DFT, 2 runs (77 atoms): 26 to 103 s each on one shared H100.", "r²SCAN+rVV10 relaxation in VASP, with the learned potential PET-MAD choosing the steps, 10 runs (72 to 77 atoms): 260 to 2,173 s each on 32 vCPUs (AMD EPYC, Intel Xeon).", "r²SCAN+rVV10 relaxation of a molecule in VASP, with the learned potential PET-MAD choosing the steps, 3 runs (2 to 5 atoms): 52 to 177 s each on 8 vCPUs (AMD EPYC).", "r²SCAN+rVV10 single point of a molecule in VASP, after a rough start in RPBE, 3 runs (2 to 5 atoms): 125 to 610 s each on 8 vCPUs (AMD EPYC, Intel Xeon).", "r²SCAN+rVV10 search for saddles and their ends in VASP, with the learned potential PET-MAD choosing the steps, 2 runs (77 atoms): 86,493 to 86,882 s each on 32 vCPUs (AMD EPYC).", "search for the lowest product with the learned potential PET-MAD and D3(BJ) (77 atoms): 119 s on 16 vCPUs (AMD EPYC).", "first guesses at the step's saddles with the learned potential PET-MAD and D3(BJ) (77 atoms): 168 s on 16 vCPUs (AMD EPYC).", "relaxations with a learned potential, and not DFT (72 atoms): 18 s on one shared H100.", "checks of the proposed structures with the learned potential PET-MAD and D3(BJ) (77 atoms): 44 s on 8 vCPUs (AMD EPYC).", "rev-vdW-DF2 single point of a molecule in VASP, after a rough start in RPBE, 2 runs (2 to 5 atoms): 33 to 1,972 s each on 8 vCPUs (AMD EPYC, Intel Xeon).", "RPBE single point of a molecule in VASP, after a rough start in RPBE, 2 runs (2 to 5 atoms): 17 to 449 s each on 8 vCPUs (AMD EPYC, Intel Xeon).", "HSE06-D3(BJ) single point of a molecule in VASP, after a rough start in RPBE, 2 runs (2 to 5 atoms): 26 to 456 s each on 8 vCPUs (AMD EPYC, Intel Xeon).", "rev-vdW-DF2 single point in VASP, after a rough start in RPBE, 4 runs (72 to 77 atoms): 277 to 738 s each on 16 vCPUs (AMD EPYC, Intel Xeon).", "RPBE single point in VASP, after a rough start in RPBE, 4 runs (72 to 77 atoms): 170 to 357 s each on 16 vCPUs (AMD EPYC, Intel Xeon).", "HSE06-D3(BJ) single point in VASP, after a rough start in RPBE, 4 runs (72 to 77 atoms): 854 to 4,784 s each on 32 vCPUs (AMD EPYC, Intel Xeon).", "r²SCAN+rVV10 force constants by finite differences in VASP, 4 runs (72 to 77 atoms): 2,674 to 8,880 s each on 32 vCPUs (AMD EPYC, Intel Xeon).", "r²SCAN+rVV10 force constants by finite differences in VASP, 2 runs (2 to 5 atoms): 300 to 1,347 s each on 8 vCPUs (AMD EPYC, Intel Xeon).", "single points on a second search's paths with the learned potential PET-MAD and D3(BJ) (77 atoms): 62 s on 4 vCPUs (AMD EPYC)."]}